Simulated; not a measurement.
{"material": "amorphous B₀.₇Si₀.₃O₁.₆₅ on GaN", "family": "amorphous insulators on GaN and silicon carbide", "design": {"channel": "GaN", "host": "B", "guest": "Si", "share": 0.3, "nitrogen": 0}, "what": "one periodic stack of amorphous B₀.₇Si₀.₃O₁.₆₅ and GaN(0001), with two interfaces", "formula": "Ga120B34H18N120O90Si15", "method": "Quenched from the melt with the learned potential PET-MAD, and partly relaxed in r²SCAN with the channel's inner planes held. The barriers use this stack's line-up, HSE06 edges for the channel, and dielectric-dependent PBE0 edges for the vibrating glass. The channel is two mirrored halves, whose backs are capped with hydrogen and face each other across a gap.", "check_against_measurements": {"summary": "Barriers for holes were compared with 18 photoemission values from three groups, mostly of simple oxides on GaN. A change of insulator within one group's values was 0.63 eV off, against 1.03 eV for predicting no change, but among the metal oxides alone it was hardly better than predicting no change. Barriers for electrons failed the same check (1.6 eV off, no better than no change), and oxynitrides, the interface's own dipole and the other properties are unchecked.", "properties": {"barrier for holes": {"bar": "missed, with an error in a change of 0.63 eV, where 0.5 was allowed and predicting no change gives 1.03", "least_change_taken_as_resolved": "0.65 eV"}}, "failed": {"barrier for electrons": "an error in a change of 1.63 eV, against a bar of 0.50 and 1.60 for predicting no change"}}, "known_limit": "Against 12 measured cases on GaN and SiC, ten of this method's conduction edges were within about 0.8 eV, as often high as low. MgO's was about 3 eV too low, and that of an oxide of Al and Ti 1.5 eV too high. So a change in the barrier for electrons between insulators was no better than predicting none.", "caveats": ["By our own rule, a cell is partly crystallised if its cations' strongest Bragg peak is over half a perfect crystal's. Glassy ones have 0.15 to 0.4 of it, and some lie between.", "The hybrid's gaps of these glasses can miss those of real films by about 2 eV either way. Silica's is 9.9 eV against a measured 8.9 (Afanas'ev and Stesmans, 2000), and MgO's barriers on GaN are 2.3 eV for holes and 0.1 for electrons, against a measured 1.2 and 2.8 (Supardan and colleagues, 2019)."], "quench_ps": 13.8, "partly_crystallised": false, "strongest_bragg_peak_of_the_cations": 0.181, "barriers_ev": {"electrons": 4.224, "holes": 2.83}, "r2scan_gap_at_one_k_point_ev": 2.408, "largest_force_left_ev_angstrom": 0.175, "structure_from_learned_potential": {"lattice_angstrom": [[9.567, 5.524, 0.0], [-9.567, 5.524, 0.0], [0.0, 0.0, 48.641]], "sites_fractional": [["Ga", 0.9949, 0.4936, 0.5775], ["Ga", 0.1644, 0.8302, 0.5771], ["Ga", 0.997, 0.0017, 0.5777], ["Ga", 0.1713, 0.3352, 0.578], ["Ga", 0.3271, 0.6644, 0.5765], ["Ga", 0.3323, 0.1652, 0.5754], ["Ga", 0.5009, 0.4979, 0.5721], ["Ga", 0.6627, 0.8264, 0.5777], ["Ga", 0.5001, 0.9987, 0.5769], ["Ga", 0.6661, 0.3339, 0.575], ["Ga", 0.8349, 0.6645, 0.5741], ["Ga", 0.8297, 0.1602, 0.5776], ["N", 0.1583, 0.6637, 0.5637], ["N", 0.3292, 0.9962, 0.5639], ["N", 0.1657, 0.1664, 0.5642], ["N", 0.3352, 0.5021, 0.5625], ["N", 0.4975, 0.8305, 0.5642], ["N", 0.4996, 0.3302, 0.562], ["N", 0.6696, 0.6655, 0.5621], ["N", 0.8282, 0.9932, 0.5637], ["N", 0.6646, 0.1669, 0.5638], ["N", 0.8318, 0.4961, 0.5623], ["N", 0.0028, 0.8377, 0.564], ["N", 0.9996, 0.3273, 0.5646], ["Ga", 0.1651, 0.6663, 0.5235], ["Ga", 0.3326, 0.9991, 0.5235], ["Ga", 0.1661, 0.1668, 0.5239], ["Ga", 0.3326, 0.5002, 0.5229], ["Ga", 0.5, 0.8327, 0.5239], ["Ga", 0.5003, 0.3326, 0.5223], ["Ga", 0.6677, 0.6677, 0.5226], ["Ga", 0.8326, 0.9988, 0.5238], ["Ga", 0.6666, 0.1665, 0.5235], ["Ga", 0.8335, 0.4993, 0.5228], ["Ga", 0.0013, 0.8351, 0.5236], ["Ga", 1.0, 0.3321, 0.5242], ["N", 0.0, 0.5, 0.5103], ["N", 0.1667, 0.8333, 0.5103], ["N", 0.0, 0.0, 0.5103], ["N", 0.1667, 0.3333, 0.5103], ["N", 0.3333, 0.6667, 0.5103], ["N", 0.3333, 0.1667, 0.5103], ["N", 0.5, 0.5, 0.5103], ["N", 0.6667, 0.8333, 0.5103], ["N", 0.5, 0.0, 0.5103], ["N", 0.6667, 0.3333, 0.5103], ["N", 0.8333, 0.6667, 0.5103], ["N", 0.8333, 0.1667, 0.5103], ["Ga", 0.0, 0.5, 0.47], ["Ga", 0.1667, 0.8333, 0.47], ["Ga", 0.0, 0.0, 0.47], ["Ga", 0.1667, 0.3333, 0.47], ["Ga", 0.3333, 0.6667, 0.47], ["Ga", 0.3333, 0.1667, 0.47], ["Ga", 0.5, 0.5, 0.47], ["Ga", 0.6667, 0.8333, 0.47], ["Ga", 0.5, 0.0, 0.47], ["Ga", 0.6667, 0.3333, 0.47], ["Ga", 0.8333, 0.6667, 0.47], ["Ga", 0.8333, 0.1667, 0.47], ["N", 0.1667, 0.6667, 0.4569], ["N", 0.3333, 1.0, 0.4569], ["N", 0.1667, 0.1667, 0.4569], ["N", 0.3333, 0.5, 0.4569], ["N", 0.5, 0.8333, 0.4569], ["N", 0.5, 0.3333, 0.4569], ["N", 0.6667, 0.6667, 0.4569], ["N", 0.8333, 1.0, 0.4569], ["N", 0.6667, 0.1667, 0.4569], ["N", 0.8333, 0.5, 0.4569], ["N", 0.0, 0.8333, 0.4569], ["N", 1.0, 0.3333, 0.4569], ["Ga", 0.1667, 0.6667, 0.4166], ["Ga", 0.3333, 1.0, 0.4166], ["Ga", 0.1667, 0.1667, 0.4166], ["Ga", 0.3333, 0.5, 0.4166], ["Ga", 0.5, 0.8333, 0.4166], ["Ga", 0.5, 0.3333, 0.4166], ["Ga", 0.6667, 0.6667, 0.4166], ["Ga", 0.8333, 1.0, 0.4166], ["Ga", 0.6667, 0.1667, 0.4166], ["Ga", 0.8333, 0.5, 0.4166], ["Ga", 0.0, 0.8333, 0.4166], ["Ga", 1.0, 0.3333, 0.4166], ["N", 0.0, 0.5, 0.4035], ["N", 0.1667, 0.8333, 0.4035], ["N", 0.0, 0.0, 0.4035], ["N", 0.1667, 0.3333, 0.4035], ["N", 0.3333, 0.6667, 0.4035], ["N", 0.3333, 0.1667, 0.4035], ["N", 0.5, 0.5, 0.4035], ["N", 0.6667, 0.8333, 0.4035], ["N", 0.5, 0.0, 0.4035], ["N", 0.6667, 0.3333, 0.4035], ["N", 0.8333, 0.6667, 0.4035], ["N", 0.8333, 0.1667, 0.4035], ["Ga", 0.0, 0.5, 0.3632], ["Ga", 0.1667, 0.8333, 0.3632], ["Ga", 0.0, 0.0, 0.3632], ["Ga", 0.1667, 0.3333, 0.3632], ["Ga", 0.3333, 0.6667, 0.3632], ["Ga", 0.3333, 0.1667, 0.3632], ["Ga", 0.5, 0.5, 0.3632], ["Ga", 0.6667, 0.8333, 0.3632], ["Ga", 0.5, 0.0, 0.3632], ["Ga", 0.6667, 0.3333, 0.3632], ["Ga", 0.8333, 0.6667, 0.3632], ["Ga", 0.8333, 0.1667, 0.3632], ["N", 0.1667, 0.6667, 0.3501], ["N", 0.3333, 1.0, 0.3501], ["N", 0.1667, 0.1667, 0.3501], ["N", 0.3333, 0.5, 0.3501], ["N", 0.5, 0.8333, 0.3501], ["N", 0.5, 0.3333, 0.3501], ["N", 0.6667, 0.6667, 0.3501], ["N", 0.8333, 1.0, 0.3501], ["N", 0.6667, 0.1667, 0.3501], ["N", 0.8333, 0.5, 0.3501], ["N", 0.0, 0.8333, 0.3501], ["N", 1.0, 0.3333, 0.3501], ["H", 0.3333, 1.0, 0.3291], ["H", 0.1667, 0.1667, 0.3291], ["H", 0.3333, 0.5, 0.3291], ["H", 0.5, 0.8333, 0.3291], ["H", 0.6667, 0.6667, 0.3291], ["H", 0.6667, 0.1667, 0.3291], ["H", 0.8333, 0.5, 0.3291], ["H", 0.0, 0.8333, 0.3291], ["H", 1.0, 0.3333, 0.3291], ["Ga", 0.9998, 0.5142, 0.9986], ["Ga", 0.1683, 0.8368, 0.9996], ["Ga", 0.0017, 0.9983, 0.0002], ["Ga", 0.1679, 0.3397, 0.0067], ["Ga", 0.3268, 0.6638, 0.9989], ["Ga", 0.3315, 0.1681, 0.0016], ["Ga", 0.4993, 0.5006, 0.0007], ["Ga", 0.6657, 0.8362, 0.9989], ["Ga", 0.5029, 0.0023, 0.9996], ["Ga", 0.6585, 0.33, 0.9999], ["Ga", 0.8304, 0.6657, 1.0], ["Ga", 0.841, 0.1719, 0.9981], ["N", 0.168, 0.6708, 0.0139], ["N", 0.3367, 0.0044, 0.0127], ["N", 0.1651, 0.1702, 0.0143], ["N", 0.3352, 0.5034, 0.0144], ["N", 0.4968, 0.8306, 0.0119], ["N", 0.4953, 0.3331, 0.0149], ["N", 0.6628, 0.6703, 0.0132], ["N", 0.8343, 0.0008, 0.0118], ["N", 0.673, 0.169, 0.0124], ["N", 0.8255, 0.4968, 0.013], ["N", 0.9991, 0.8318, 0.0134], ["N", 0.0012, 0.3437, 0.0122], ["Ga", 0.167, 0.667, 0.0533], ["Ga", 0.3338, 1.0, 0.0531], ["Ga", 0.1667, 0.166, 0.0545], ["Ga", 0.3355, 0.5023, 0.0543], ["Ga", 0.4995, 0.8324, 0.0526], ["Ga", 0.4999, 0.3335, 0.054], ["Ga", 0.6664, 0.6675, 0.0532], ["Ga", 0.8332, 0.9998, 0.0527], ["Ga", 0.6678, 0.1673, 0.0527], ["Ga", 0.832, 0.4995, 0.0529], ["Ga", 1.0, 0.8324, 0.0532], ["Ga", 0.9981, 0.335, 0.0535], ["N", 0.0, 0.5, 0.0666], ["N", 0.1667, 0.8333, 0.0666], ["N", 0.0, 0.0, 0.0666], ["N", 0.1667, 0.3333, 0.0666], ["N", 0.3333, 0.6667, 0.0666], ["N", 0.3333, 0.1667, 0.0666], ["N", 0.5, 0.5, 0.0666], ["N", 0.6667, 0.8333, 0.0666], ["N", 0.5, 0.0, 0.0666], ["N", 0.6667, 0.3333, 0.0666], ["N", 0.8333, 0.6667, 0.0666], ["N", 0.8333, 0.1667, 0.0666], ["Ga", 0.0, 0.5, 0.1068], ["Ga", 0.1667, 0.8333, 0.1068], ["Ga", 0.0, 0.0, 0.1068], ["Ga", 0.1667, 0.3333, 0.1068], ["Ga", 0.3333, 0.6667, 0.1068], ["Ga", 0.3333, 0.1667, 0.1068], ["Ga", 0.5, 0.5, 0.1068], ["Ga", 0.6667, 0.8333, 0.1068], ["Ga", 0.5, 0.0, 0.1068], ["Ga", 0.6667, 0.3333, 0.1068], ["Ga", 0.8333, 0.6667, 0.1068], ["Ga", 0.8333, 0.1667, 0.1068], ["N", 0.1667, 0.6667, 0.1199], ["N", 0.3333, 1.0, 0.1199], ["N", 0.1667, 0.1667, 0.1199], ["N", 0.3333, 0.5, 0.1199], ["N", 0.5, 0.8333, 0.1199], ["N", 0.5, 0.3333, 0.1199], ["N", 0.6667, 0.6667, 0.1199], ["N", 0.8333, 1.0, 0.1199], ["N", 0.6667, 0.1667, 0.1199], ["N", 0.8333, 0.5, 0.1199], ["N", 0.0, 0.8333, 0.1199], ["N", 1.0, 0.3333, 0.1199], ["Ga", 0.1667, 0.6667, 0.1602], ["Ga", 0.3333, 1.0, 0.1602], ["Ga", 0.1667, 0.1667, 0.1602], ["Ga", 0.3333, 0.5, 0.1602], ["Ga", 0.5, 0.8333, 0.1602], ["Ga", 0.5, 0.3333, 0.1602], ["Ga", 0.6667, 0.6667, 0.1602], ["Ga", 0.8333, 1.0, 0.1602], ["Ga", 0.6667, 0.1667, 0.1602], ["Ga", 0.8333, 0.5, 0.1602], ["Ga", 0.0, 0.8333, 0.1602], ["Ga", 1.0, 0.3333, 0.1602], ["N", 0.0, 0.5, 0.1733], ["N", 0.1667, 0.8333, 0.1733], ["N", 0.0, 0.0, 0.1733], ["N", 0.1667, 0.3333, 0.1733], ["N", 0.3333, 0.6667, 0.1733], ["N", 0.3333, 0.1667, 0.1733], ["N", 0.5, 0.5, 0.1733], ["N", 0.6667, 0.8333, 0.1733], ["N", 0.5, 0.0, 0.1733], ["N", 0.6667, 0.3333, 0.1733], ["N", 0.8333, 0.6667, 0.1733], ["N", 0.8333, 0.1667, 0.1733], ["Ga", 0.0, 0.5, 0.2136], ["Ga", 0.1667, 0.8333, 0.2136], ["Ga", 0.0, 0.0, 0.2136], ["Ga", 0.1667, 0.3333, 0.2136], ["Ga", 0.3333, 0.6667, 0.2136], ["Ga", 0.3333, 0.1667, 0.2136], ["Ga", 0.5, 0.5, 0.2136], ["Ga", 0.6667, 0.8333, 0.2136], ["Ga", 0.5, 0.0, 0.2136], ["Ga", 0.6667, 0.3333, 0.2136], ["Ga", 0.8333, 0.6667, 0.2136], ["Ga", 0.8333, 0.1667, 0.2136], ["N", 0.1667, 0.6667, 0.2267], ["N", 0.3333, 1.0, 0.2267], ["N", 0.1667, 0.1667, 0.2267], ["N", 0.3333, 0.5, 0.2267], ["N", 0.5, 0.8333, 0.2267], ["N", 0.5, 0.3333, 0.2267], ["N", 0.6667, 0.6667, 0.2267], ["N", 0.8333, 1.0, 0.2267], ["N", 0.6667, 0.1667, 0.2267], ["N", 0.8333, 0.5, 0.2267], ["N", 0.0, 0.8333, 0.2267], ["N", 1.0, 0.3333, 0.2267], ["H", 0.3333, 1.0, 0.2477], ["H", 0.1667, 0.1667, 0.2477], ["H", 0.3333, 0.5, 0.2477], ["H", 0.5, 0.8333, 0.2477], ["H", 0.6667, 0.6667, 0.2477], ["H", 0.6667, 0.1667, 0.2477], ["H", 0.8333, 0.5, 0.2477], ["H", 0.0, 0.8333, 0.2477], ["H", 1.0, 0.3333, 0.2477], ["O", 0.6159, 0.5669, 0.8413], ["O", 0.2851, 0.8277, 0.7165], ["B", 0.0674, 0.1554, 0.804], ["O", 0.7802, 0.7242, 0.7318], ["Si", 0.7515, 0.1114, 0.8966], ["B", 0.8777, 0.9365, 0.6857], ["O", 0.73, 0.0104, 0.8709], ["O", 0.2208, 0.3677, 0.6139], ["O", 0.4905, 0.3439, 0.9186], ["O", 0.1913, 0.8414, 0.9629], ["B", 0.7573, 0.5363, 0.6692], ["B", 0.6568, 0.914, 0.8512], ["B", 0.2847, 0.2988, 0.7063], ["O", 0.4492, 0.2706, 0.6548], ["O", 0.4798, 0.4657, 0.9638], ["B", 0.18, 0.4047, 0.6807], ["O", 0.2908, 0.5992, 0.9639], ["Si", 0.0851, 0.7095, 0.9445], ["Si", 0.0815, 0.9554, 0.7728], ["B", 0.2995, 0.9127, 0.7919], ["O", 0.1252, 0.0279, 0.7427], ["B", 0.5776, 0.6657, 0.8445], ["O", 0.0732, 0.4097, 0.9358], ["B", 0.021, 0.431, 0.7085], ["B", 0.4212, 0.6664, 0.7454], ["B", 0.6146, 0.9761, 0.9478], ["O", 0.3717, 0.3336, 0.7284], ["Si", 0.2168, 0.8742, 0.65], ["O", 0.2575, 0.0371, 0.6481], ["O", 0.9501, 0.2326, 0.7564], ["O", 0.2952, 0.396, 0.6874], ["O", 0.1183, 0.79, 0.6758], ["Si", 0.4763, 0.328, 0.9516], ["B", 0.5813, 0.4791, 0.9099], ["O", 0.9884, 0.5771, 0.9647], ["O", 0.7804, 0.5978, 0.6941], ["O", 0.4677, 0.7955, 0.7341], ["O", 0.4456, 0.9756, 0.6125], ["B", 0.1663, 0.1377, 0.9536], ["O", 0.5108, 0.0939, 0.8501], ["O", 0.0172, 0.7253, 0.7267], ["O", 0.8939, 0.1782, 0.9622], ["O", 0.6173, 0.752, 0.6129], ["B", 0.4545, 0.6026, 0.9102], ["O", 0.9943, 0.2259, 0.8045], ["O", 0.8069, 0.5264, 0.7574], ["Si", 0.6442, 0.2445, 0.8582], ["Si", 0.6537, 0.3955, 0.7648], ["B", 0.6053, 0.1392, 0.7385], ["O", 0.2624, 0.6267, 0.6117], ["O", 0.8336, 0.2953, 0.7874], ["O", 0.4616, 0.5778, 0.735], ["O", 0.7735, 0.2333, 0.6477], ["O", 0.7928, 0.6858, 0.965], ["B", 0.4574, 0.4553, 0.7419], ["B", 0.7131, 0.1035, 0.6355], ["O", 0.6688, 0.3573, 0.6166], ["B", 0.6604, 0.8021, 0.9339], ["O", 0.1728, 0.4722, 0.6581], ["Si", 0.1293, 0.7276, 0.7057], ["O", 0.7654, 0.8028, 0.6863], ["O", 0.6008, 0.9967, 0.6491], ["O", 0.7579, 0.2842, 0.8334], ["O", 0.4115, 0.9729, 0.8091], ["B", 0.7692, 0.7084, 0.7041], ["O", 0.6486, 0.0153, 0.9211], ["O", 0.5327, 0.5003, 0.611], ["O", 0.2889, 0.6579, 0.8136], ["O", 0.6663, 0.8837, 0.9579], ["O", 0.336, 0.6218, 0.7682], ["Si", 0.552, 0.3916, 0.6327], ["O", 0.5356, 0.0065, 0.963], ["O", 0.3824, 0.2108, 0.6117], ["O", 0.6053, 0.3669, 0.8606], ["O", 0.989, 0.0296, 0.6145], ["O", 0.5876, 0.2925, 0.9649], ["O", 0.5241, 0.5481, 0.8962], ["O", 0.91, 0.1813, 0.908], ["O", 0.775, 0.8077, 0.923], ["O", 0.5686, 0.9256, 0.8327], ["B", 0.4123, 0.8799, 0.7287], ["O", 0.981, 0.7404, 0.9256], ["O", 0.4405, 0.6342, 0.844], ["B", 0.9271, 0.2483, 0.7836], ["O", 0.1205, 0.8038, 0.6203], ["O", 0.4811, 0.0203, 0.7341], ["O", 0.1347, 0.2181, 0.9376], ["O", 0.1823, 0.1643, 0.702], ["O", 0.4064, 0.3399, 0.8378], ["O", 0.314, 0.5385, 0.9109], ["O", 0.8744, 0.6594, 0.6104], ["B", 0.975, 0.7637, 0.6245], ["Si", 0.998, 0.2426, 0.9363], ["B", 0.0875, 0.0601, 0.7184], ["O", 0.9601, 0.7925, 0.7729], ["O", 0.0672, 0.3465, 0.6983], ["Si", 0.8885, 0.6868, 0.7474], ["O", 0.718, 0.5457, 0.9174], ["O", 0.2725, 0.439, 0.818], ["O", 0.9043, 0.3703, 0.7245], ["Si", 0.8186, 0.3832, 0.6344], ["O", 0.7499, 0.0802, 0.6105], ["O", 0.4317, 0.5865, 0.6418], ["B", 0.7516, 0.3114, 0.8064], ["O", 0.3548, 0.8612, 0.6536], ["O", 0.9508, 0.8389, 0.6433], ["O", 0.9402, 0.433, 0.6127], ["O", 0.9134, 0.012, 0.6615], ["O", 0.646, 0.5168, 0.6542], ["O", 0.6605, 0.3529, 0.7969], ["O", 0.269, 0.7918, 0.778], ["B", 0.3357, 0.5754, 0.8253], ["B", 0.9497, 0.9629, 0.6389], ["B", 0.496, 0.9965, 0.831], ["B", 0.292, 0.3302, 0.8252], ["Si", 0.2176, 0.5579, 0.9341], ["O", 0.5277, 0.7253, 0.9247], ["O", 0.0159, 0.0345, 0.7898], ["O", 0.1757, 0.671, 0.9236], ["Si", 0.8216, 0.6938, 0.9327], ["O", 0.3133, 0.1908, 0.9611], ["O", 0.6775, 0.8015, 0.849], ["O", 0.6048, 0.259, 0.7457], ["O", 0.097, 0.5695, 0.7028], ["O", 0.1883, 0.1995, 0.8185], ["B", 0.4719, 0.9422, 0.6378], ["O", 0.7278, 0.1382, 0.7355], ["O", 0.9529, 0.9844, 0.7094], ["Si", 0.2683, 0.5107, 0.6309], ["O", 0.0705, 0.0195, 0.9654], ["O", 0.7136, 0.229, 0.8864], ["O", 0.5428, 0.4512, 0.7619], ["B", 0.5362, 0.6264, 0.6236], ["B", 0.5406, 0.4255, 0.846], ["B", 0.8606, 0.2477, 0.7384], ["O", 0.2227, 0.9749, 0.7871], ["B", 0.3546, 0.1632, 0.6384], ["B", 0.2982, 0.6912, 0.7865], ["O", 0.8428, 0.4881, 0.6598]]}, "structure_after_r2scan": {"lattice_angstrom": [[9.567, 5.524, 0.0], [-9.567, 5.524, 0.0], [0.0, 0.0, 48.641]], "sites_fractional": [["Ga", 0.9999, 0.496, 0.5776], ["Ga", 0.171, 0.8343, 0.5776], ["Ga", 0.0022, 0.0057, 0.5779], ["Ga", 0.1755, 0.3366, 0.5784], ["Ga", 0.3311, 0.6656, 0.5768], ["Ga", 0.3293, 0.1614, 0.5751], ["Ga", 0.5066, 0.5013, 0.5729], ["Ga", 0.6673, 0.8301, 0.5774], ["Ga", 0.5034, 0.0001, 0.5771], ["Ga", 0.6718, 0.3358, 0.5753], ["Ga", 0.8412, 0.6692, 0.5754], ["Ga", 0.8345, 0.1626, 0.5776], ["N", 0.1627, 0.6658, 0.564], ["N", 0.3346, 0.9965, 0.5631], ["N", 0.1671, 0.1695, 0.5632], ["N", 0.3404, 0.5037, 0.5629], ["N", 0.5007, 0.8319, 0.5642], ["N", 0.5014, 0.3298, 0.564], ["N", 0.6746, 0.6679, 0.5624], ["N", 0.8318, 0.9957, 0.5635], ["N", 0.6688, 0.1689, 0.5639], ["N", 0.8357, 0.4997, 0.5629], ["N", 0.0081, 0.8407, 0.5643], ["N", 0.004, 0.3303, 0.5647], ["Ga", 0.1656, 0.6668, 0.5237], ["Ga", 0.3331, 0.9986, 0.5234], ["Ga", 0.1657, 0.1673, 0.5236], ["Ga", 0.3331, 0.5003, 0.5232], ["Ga", 0.5002, 0.833, 0.524], ["Ga", 0.5, 0.3321, 0.5231], ["Ga", 0.6687, 0.6683, 0.5228], ["Ga", 0.8331, 0.9992, 0.5238], ["Ga", 0.667, 0.1665, 0.5236], ["Ga", 0.8341, 0.5001, 0.5231], ["Ga", 0.0022, 0.8357, 0.5239], ["Ga", 0.0007, 0.3324, 0.5243], ["N", 0.0, 0.5, 0.5103], ["N", 0.1667, 0.8333, 0.5103], ["N", 0.0, 0.0, 0.5103], ["N", 0.1667, 0.3333, 0.5103], ["N", 0.3333, 0.6667, 0.5103], ["N", 0.3333, 0.1667, 0.5103], ["N", 0.5, 0.5, 0.5103], ["N", 0.6667, 0.8333, 0.5103], ["N", 0.5, 0.0, 0.5103], ["N", 0.6667, 0.3333, 0.5103], ["N", 0.8333, 0.6667, 0.5103], ["N", 0.8333, 0.1667, 0.5103], ["Ga", 0.0, 0.5, 0.47], ["Ga", 0.1667, 0.8333, 0.47], ["Ga", 0.0, 0.0, 0.47], ["Ga", 0.1667, 0.3333, 0.47], ["Ga", 0.3333, 0.6667, 0.47], ["Ga", 0.3333, 0.1667, 0.47], ["Ga", 0.5, 0.5, 0.47], ["Ga", 0.6667, 0.8333, 0.47], ["Ga", 0.5, 0.0, 0.47], ["Ga", 0.6667, 0.3333, 0.47], ["Ga", 0.8333, 0.6667, 0.47], ["Ga", 0.8333, 0.1667, 0.47], ["N", 0.1667, 0.6667, 0.4569], ["N", 0.3333, 1.0, 0.4569], ["N", 0.1667, 0.1667, 0.4569], ["N", 0.3333, 0.5, 0.4569], ["N", 0.5, 0.8333, 0.4569], ["N", 0.5, 0.3333, 0.4569], ["N", 0.6667, 0.6667, 0.4569], ["N", 0.8333, 1.0, 0.4569], ["N", 0.6667, 0.1667, 0.4569], ["N", 0.8333, 0.5, 0.4569], ["N", 0.0, 0.8333, 0.4569], ["N", 1.0, 0.3333, 0.4569], ["Ga", 0.1667, 0.6667, 0.4166], ["Ga", 0.3333, 1.0, 0.4166], ["Ga", 0.1667, 0.1667, 0.4166], ["Ga", 0.3333, 0.5, 0.4166], ["Ga", 0.5, 0.8333, 0.4166], ["Ga", 0.5, 0.3333, 0.4166], ["Ga", 0.6667, 0.6667, 0.4166], ["Ga", 0.8333, 1.0, 0.4166], ["Ga", 0.6667, 0.1667, 0.4166], ["Ga", 0.8333, 0.5, 0.4166], ["Ga", 0.0, 0.8333, 0.4166], ["Ga", 1.0, 0.3333, 0.4166], ["N", 0.0, 0.5, 0.4035], ["N", 0.1667, 0.8333, 0.4035], ["N", 0.0, 0.0, 0.4035], ["N", 0.1667, 0.3333, 0.4035], ["N", 0.3333, 0.6667, 0.4035], ["N", 0.3333, 0.1667, 0.4035], ["N", 0.5, 0.5, 0.4035], ["N", 0.6667, 0.8333, 0.4035], ["N", 0.5, 0.0, 0.4035], ["N", 0.6667, 0.3333, 0.4035], ["N", 0.8333, 0.6667, 0.4035], ["N", 0.8333, 0.1667, 0.4035], ["Ga", 0.0, 0.5, 0.3632], ["Ga", 0.1667, 0.8333, 0.3632], ["Ga", 0.0, 0.0, 0.3632], ["Ga", 0.1667, 0.3333, 0.3632], ["Ga", 0.3333, 0.6667, 0.3632], ["Ga", 0.3333, 0.1667, 0.3632], ["Ga", 0.5, 0.5, 0.3632], ["Ga", 0.6667, 0.8333, 0.3632], ["Ga", 0.5, 0.0, 0.3632], ["Ga", 0.6667, 0.3333, 0.3632], ["Ga", 0.8333, 0.6667, 0.3632], ["Ga", 0.8333, 0.1667, 0.3632], ["N", 0.1667, 0.6667, 0.3501], ["N", 0.3333, 1.0, 0.3501], ["N", 0.1667, 0.1667, 0.3501], ["N", 0.3333, 0.5, 0.3501], ["N", 0.5, 0.8333, 0.3501], ["N", 0.5, 0.3333, 0.3501], ["N", 0.6667, 0.6667, 0.3501], ["N", 0.8333, 1.0, 0.3501], ["N", 0.6667, 0.1667, 0.3501], ["N", 0.8333, 0.5, 0.3501], ["N", 0.0, 0.8333, 0.3501], ["N", 1.0, 0.3333, 0.3501], ["H", 0.3333, 1.0, 0.3291], ["H", 0.1667, 0.1667, 0.3291], ["H", 0.3333, 0.5, 0.3291], ["H", 0.5, 0.8333, 0.3291], ["H", 0.6667, 0.6667, 0.3291], ["H", 0.6667, 0.1667, 0.3291], ["H", 0.8333, 0.5, 0.3291], ["H", 0.0, 0.8333, 0.3291], ["H", 1.0, 0.3333, 0.3291], ["Ga", 0.9959, 0.5085, 0.0], ["Ga", 0.1658, 0.8331, 0.9987], ["Ga", 0.0016, 0.9975, 0.9999], ["Ga", 0.1643, 0.342, 0.0026], ["Ga", 0.3313, 0.6683, 0.0003], ["Ga", 0.3301, 0.1663, 0.0017], ["Ga", 0.4967, 0.4972, 0.0001], ["Ga", 0.6647, 0.8336, 0.9987], ["Ga", 0.5046, 0.0022, 0.9992], ["Ga", 0.6596, 0.3299, 0.0001], ["Ga", 0.8292, 0.6647, 0.0008], ["Ga", 0.8408, 0.1682, 0.9995], ["N", 0.1667, 0.668, 0.014], ["N", 0.3353, 0.0013, 0.012], ["N", 0.1645, 0.1729, 0.0131], ["N", 0.3327, 0.5014, 0.0135], ["N", 0.5005, 0.8339, 0.0127], ["N", 0.4946, 0.3312, 0.0148], ["N", 0.6601, 0.6673, 0.0129], ["N", 0.833, 0.9962, 0.0123], ["N", 0.673, 0.1685, 0.0126], ["N", 0.8244, 0.4966, 0.0137], ["N", 0.9991, 0.8307, 0.0136], ["N", 0.9988, 0.341, 0.0131], ["Ga", 0.1667, 0.6669, 0.0533], ["Ga", 0.3336, 0.9993, 0.0528], ["Ga", 0.1664, 0.1675, 0.0536], ["Ga", 0.334, 0.5006, 0.0536], ["Ga", 0.5004, 0.8334, 0.0529], ["Ga", 0.4998, 0.3335, 0.054], ["Ga", 0.6656, 0.6671, 0.053], ["Ga", 0.8329, 0.9987, 0.0529], ["Ga", 0.6678, 0.1673, 0.0528], ["Ga", 0.8318, 0.4993, 0.0534], ["Ga", 0.0002, 0.8324, 0.0532], ["Ga", 0.9992, 0.3348, 0.0535], ["N", 0.0, 0.5, 0.0666], ["N", 0.1667, 0.8333, 0.0666], ["N", 0.0, 0.0, 0.0666], ["N", 0.1667, 0.3333, 0.0666], ["N", 0.3333, 0.6667, 0.0666], ["N", 0.3333, 0.1667, 0.0666], ["N", 0.5, 0.5, 0.0666], ["N", 0.6667, 0.8333, 0.0666], ["N", 0.5, 0.0, 0.0666], ["N", 0.6667, 0.3333, 0.0666], ["N", 0.8333, 0.6667, 0.0666], ["N", 0.8333, 0.1667, 0.0666], ["Ga", 0.0, 0.5, 0.1068], ["Ga", 0.1667, 0.8333, 0.1068], ["Ga", 0.0, 0.0, 0.1068], ["Ga", 0.1667, 0.3333, 0.1068], ["Ga", 0.3333, 0.6667, 0.1068], ["Ga", 0.3333, 0.1667, 0.1068], ["Ga", 0.5, 0.5, 0.1068], ["Ga", 0.6667, 0.8333, 0.1068], ["Ga", 0.5, 0.0, 0.1068], ["Ga", 0.6667, 0.3333, 0.1068], ["Ga", 0.8333, 0.6667, 0.1068], ["Ga", 0.8333, 0.1667, 0.1068], ["N", 0.1667, 0.6667, 0.1199], ["N", 0.3333, 1.0, 0.1199], ["N", 0.1667, 0.1667, 0.1199], ["N", 0.3333, 0.5, 0.1199], ["N", 0.5, 0.8333, 0.1199], ["N", 0.5, 0.3333, 0.1199], ["N", 0.6667, 0.6667, 0.1199], ["N", 0.8333, 1.0, 0.1199], ["N", 0.6667, 0.1667, 0.1199], ["N", 0.8333, 0.5, 0.1199], ["N", 0.0, 0.8333, 0.1199], ["N", 1.0, 0.3333, 0.1199], ["Ga", 0.1667, 0.6667, 0.1602], ["Ga", 0.3333, 1.0, 0.1602], ["Ga", 0.1667, 0.1667, 0.1602], ["Ga", 0.3333, 0.5, 0.1602], ["Ga", 0.5, 0.8333, 0.1602], ["Ga", 0.5, 0.3333, 0.1602], ["Ga", 0.6667, 0.6667, 0.1602], ["Ga", 0.8333, 1.0, 0.1602], ["Ga", 0.6667, 0.1667, 0.1602], ["Ga", 0.8333, 0.5, 0.1602], ["Ga", 0.0, 0.8333, 0.1602], ["Ga", 1.0, 0.3333, 0.1602], ["N", 0.0, 0.5, 0.1733], ["N", 0.1667, 0.8333, 0.1733], ["N", 0.0, 0.0, 0.1733], ["N", 0.1667, 0.3333, 0.1733], ["N", 0.3333, 0.6667, 0.1733], ["N", 0.3333, 0.1667, 0.1733], ["N", 0.5, 0.5, 0.1733], ["N", 0.6667, 0.8333, 0.1733], ["N", 0.5, 0.0, 0.1733], ["N", 0.6667, 0.3333, 0.1733], ["N", 0.8333, 0.6667, 0.1733], ["N", 0.8333, 0.1667, 0.1733], ["Ga", 0.0, 0.5, 0.2136], ["Ga", 0.1667, 0.8333, 0.2136], ["Ga", 0.0, 0.0, 0.2136], ["Ga", 0.1667, 0.3333, 0.2136], ["Ga", 0.3333, 0.6667, 0.2136], ["Ga", 0.3333, 0.1667, 0.2136], ["Ga", 0.5, 0.5, 0.2136], ["Ga", 0.6667, 0.8333, 0.2136], ["Ga", 0.5, 0.0, 0.2136], ["Ga", 0.6667, 0.3333, 0.2136], ["Ga", 0.8333, 0.6667, 0.2136], ["Ga", 0.8333, 0.1667, 0.2136], ["N", 0.1667, 0.6667, 0.2267], ["N", 0.3333, 1.0, 0.2267], ["N", 0.1667, 0.1667, 0.2267], ["N", 0.3333, 0.5, 0.2267], ["N", 0.5, 0.8333, 0.2267], ["N", 0.5, 0.3333, 0.2267], ["N", 0.6667, 0.6667, 0.2267], ["N", 0.8333, 1.0, 0.2267], ["N", 0.6667, 0.1667, 0.2267], ["N", 0.8333, 0.5, 0.2267], ["N", 0.0, 0.8333, 0.2267], ["N", 1.0, 0.3333, 0.2267], ["H", 0.3333, 1.0, 0.2477], ["H", 0.1667, 0.1667, 0.2477], ["H", 0.3333, 0.5, 0.2477], ["H", 0.5, 0.8333, 0.2477], ["H", 0.6667, 0.6667, 0.2477], ["H", 0.6667, 0.1667, 0.2477], ["H", 0.8333, 0.5, 0.2477], ["H", 0.0, 0.8333, 0.2477], ["H", 1.0, 0.3333, 0.2477], ["O", 0.6481, 0.6119, 0.8456], ["O", 0.3159, 0.8606, 0.7192], ["B", 0.0994, 0.1946, 0.8084], ["O", 0.8112, 0.7474, 0.7325], ["Si", 0.7841, 0.1545, 0.9004], ["B", 0.927, 0.9659, 0.6871], ["O", 0.7738, 0.0666, 0.8731], ["O", 0.2311, 0.3707, 0.6142], ["O", 0.4883, 0.3312, 0.9182], ["O", 0.1827, 0.8122, 0.9624], ["B", 0.7796, 0.5467, 0.6713], ["B", 0.6903, 0.9608, 0.8555], ["B", 0.3276, 0.3382, 0.7101], ["O", 0.442, 0.2729, 0.6442], ["O", 0.4738, 0.4549, 0.9634], ["B", 0.208, 0.4253, 0.6835], ["O", 0.3438, 0.6498, 0.9638], ["Si", 0.075, 0.6778, 0.9447], ["Si", 0.1087, 0.9926, 0.7769], ["B", 0.3252, 0.9485, 0.798], ["O", 0.1609, 0.0716, 0.7477], ["B", 0.6086, 0.709, 0.8507], ["O", 0.1324, 0.4002, 0.9541], ["B", 0.0536, 0.4509, 0.7132], ["B", 0.4547, 0.7079, 0.7528], ["B", 0.6316, 0.9822, 0.9478], ["O", 0.4193, 0.3795, 0.7315], ["Si", 0.2345, 0.8711, 0.6521], ["O", 0.2859, 0.0363, 0.6551], ["O", 0.9721, 0.263, 0.7621], ["O", 0.3297, 0.4303, 0.6908], ["O", 0.1393, 0.7855, 0.6781], ["Si", 0.4775, 0.3202, 0.9512], ["B", 0.5825, 0.466, 0.9098], ["O", 0.9764, 0.5467, 0.9647], ["O", 0.8166, 0.6234, 0.6943], ["O", 0.4935, 0.8343, 0.7411], ["O", 0.463, 0.9877, 0.6132], ["B", 0.1712, 0.118, 0.9529], ["O", 0.5437, 0.1384, 0.8556], ["O", 0.0504, 0.7528, 0.73], ["O", 0.9117, 0.1626, 0.9653], ["O", 0.6225, 0.7622, 0.613], ["B", 0.4641, 0.6, 0.9101], ["O", 0.0257, 0.2646, 0.8097], ["O", 0.841, 0.5604, 0.761], ["Si", 0.6758, 0.2885, 0.8636], ["Si", 0.6869, 0.4362, 0.7701], ["B", 0.6256, 0.1724, 0.7449], ["O", 0.2726, 0.628, 0.6122], ["O", 0.869, 0.3405, 0.7934], ["O", 0.4877, 0.6167, 0.7408], ["O", 0.785, 0.2424, 0.649], ["O", 0.7965, 0.6767, 0.9653], ["B", 0.4954, 0.4995, 0.7464], ["B", 0.726, 0.1132, 0.6363], ["O", 0.6854, 0.3694, 0.6175], ["B", 0.6669, 0.8003, 0.9322], ["O", 0.1898, 0.4778, 0.6596], ["Si", 0.1611, 0.7473, 0.7095], ["O", 0.8117, 0.8336, 0.6873], ["O", 0.6155, 0.0038, 0.6499], ["O", 0.7915, 0.3298, 0.8392], ["O", 0.4335, 0.0157, 0.8159], ["B", 0.8083, 0.7351, 0.7047], ["O", 0.6823, 0.0385, 0.9226], ["O", 0.5606, 0.517, 0.6117], ["O", 0.324, 0.7022, 0.8218], ["O", 0.67, 0.8781, 0.9566], ["O", 0.3841, 0.668, 0.7774], ["Si", 0.5759, 0.4101, 0.6338], ["O", 0.5519, 0.0117, 0.9632], ["O", 0.2862, 0.119, 0.6106], ["O", 0.6369, 0.4115, 0.8658], ["O", 0.9857, 0.034, 0.6141], ["O", 0.5933, 0.2931, 0.965], ["O", 0.5313, 0.5419, 0.8968], ["O", 0.942, 0.2379, 0.913], ["O", 0.7798, 0.7965, 0.9231], ["O", 0.5963, 0.9671, 0.8378], ["B", 0.4375, 0.9156, 0.7338], ["O", 0.9785, 0.7164, 0.9253], ["O", 0.47, 0.6727, 0.853], ["B", 0.9559, 0.2861, 0.7892], ["O", 0.136, 0.8063, 0.6223], ["O", 0.5002, 0.0556, 0.7398], ["O", 0.1317, 0.1864, 0.9351], ["O", 0.23, 0.2013, 0.7061], ["O", 0.4421, 0.3817, 0.8411], ["O", 0.3251, 0.5254, 0.9151], ["O", 0.8892, 0.6734, 0.6116], ["B", 0.994, 0.776, 0.6256], ["Si", 0.0222, 0.243, 0.9411], ["B", 0.1323, 0.0952, 0.7217], ["O", 0.9849, 0.831, 0.7747], ["O", 0.0976, 0.3672, 0.7018], ["Si", 0.9209, 0.7193, 0.75], ["O", 0.7161, 0.5301, 0.9192], ["O", 0.2988, 0.4796, 0.8266], ["O", 0.9303, 0.389, 0.7272], ["Si", 0.8348, 0.3919, 0.6353], ["O", 0.764, 0.094, 0.6113], ["O", 0.4434, 0.5871, 0.6419], ["B", 0.788, 0.3587, 0.8122], ["O", 0.3704, 0.8529, 0.6526], ["O", 0.9773, 0.8584, 0.6439], ["O", 0.9544, 0.4408, 0.6133], ["O", 0.9605, 0.0418, 0.6631], ["O", 0.6525, 0.5083, 0.6596], ["O", 0.6988, 0.4024, 0.8026], ["O", 0.3014, 0.8278, 0.7849], ["B", 0.3655, 0.6162, 0.8339], ["B", 0.973, 0.9805, 0.6394], ["B", 0.5243, 0.0389, 0.8366], ["B", 0.324, 0.3715, 0.8301], ["Si", 0.2439, 0.5554, 0.9396], ["O", 0.5389, 0.7349, 0.9201], ["O", 0.0446, 0.0719, 0.7944], ["O", 0.1595, 0.6235, 0.9255], ["Si", 0.8223, 0.6801, 0.933], ["O", 0.318, 0.1796, 0.9607], ["O", 0.7075, 0.8458, 0.8546], ["O", 0.6286, 0.2933, 0.7527], ["O", 0.1378, 0.5915, 0.7103], ["O", 0.2246, 0.2422, 0.8214], ["B", 0.4873, 0.9457, 0.6379], ["O", 0.7468, 0.169, 0.7425], ["O", 0.0029, 0.0088, 0.7108], ["Si", 0.2788, 0.5128, 0.6315], ["O", 0.081, 0.0032, 0.9665], ["O", 0.74, 0.2698, 0.8922], ["O", 0.5812, 0.4978, 0.7667], ["B", 0.5479, 0.6361, 0.6236], ["B", 0.5734, 0.4702, 0.8503], ["B", 0.8825, 0.2742, 0.7436], ["O", 0.2438, 0.0042, 0.7921], ["B", 0.3369, 0.1415, 0.636], ["B", 0.3369, 0.7335, 0.7946], ["O", 0.8631, 0.5006, 0.6601]]}, "definitions": "The barrier for holes is the channel's valence edge less the insulator's, and that for electrons is the insulator's conduction edge less the channel's. By our own rule, the glass's valence edge passes over one filled level for every 20 anions, which in oxides usually puts it 0.2 to 0.7 eV under the highest, and with nitrogen can put it further. Its conduction edge passes over up to as many empty levels that are spread over fewer than ten atoms.", "run_times": ["r²SCAN and HSE06 on the channel's crystal (4 atoms): 11 s on 16 vCPUs (Intel Xeon).", "melt, quench and vibrations of the glass with PET-MAD, 6 runs (122 atoms): 3,796 to 4,009 s each on 4 vCPUs (AMD EPYC).", "r²SCAN relaxation of the glass in the DFT code, 6 runs (122 atoms): 417 to 1,192 s each on 16 vCPUs (AMD EPYC, Intel Xeon).", "levels of the glass in the DFT code, once with HSE06 and twice with dielectric-dependent PBE0, 6 runs (122 atoms): 204 to 392 s each on 16 vCPUs (AMD EPYC).", "melt and quench of the insulator on the channel with PET-MAD, 10 runs (307 atoms): 1,532 to 2,630 s each on 16 vCPUs (AMD EPYC).", "r²SCAN relaxation of the stack in the DFT code, 10 runs (397 atoms): 406 to 893 s each on 16 vCPUs (AMD EPYC, Intel Xeon)."]}